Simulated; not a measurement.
{"formula": "Cr3Fe", "space_group": "Pm-3n", "property": "relaxed structure and formation energy", "method": {"name": "r²SCAN", "program": "dft", "known_error": "On magnetic metals in our tests, it missed measured formation enthalpies by 0.08 eV per atom and volumes by 2% on average. Its competing phases and elements may have used any of our builds. Put on one zero, their energies agreed within 0.13 meV per atom in nine of ten, but about one magnetic run in fifty ended in another state."}, "notes": ["A learned potential took the relaxation's first steps, and DFT finished it. No distortion of lower symmetry was looked for, except any that an order of spins or orbitals brings, so the crystal may be unstable against one.", "The hull is built from a list of measured and predicted phases of these elements, in the same method. Most of those were relaxed by a learned potential and then loosely by DFT, which in a few left the potential's cell as it was.", "In our tests the cohesive energies of 22 transition metals missed by 0.4 eV per atom on average, and a compound carries its elements' errors in proportion.", "The states at the Fermi level are averaged over about 0.1 eV.", "The formation energy is relative to antiferromagnetic bcc Cr and ferromagnetic bcc Fe.", "r²SCAN puts the magnetic metals Cr, Fe and Co too low in energy beside many of their compounds, so one that has been made can seem unstable, most of all where that element is among its competing phases. In our tests, the formation energies of CoSb, Co₂P, Zr₂Co, HfCo₂, FeGe, FeSi and Cr₃Si lay about 0.1 to 0.2 eV per atom above measured ones, but those of Pt's alloys with Cr or Fe (CrPt₃, FePt, FePt₃ and Fe₃Pt) lay about as far below.", "r²SCAN can give a metal moments that are too large, or that the real one lacks, and can choose the wrong order."], "caution": "Some of these results are doubtful; see the notes after them.", "structure": {"cell": {"a": 4.588}, "sites": [["Cr", "6c", 0.25, 0, 0.5], ["Fe", "2a", 0, 0, 0]], "relaxed_in": "r²SCAN", "before_relaxation": {"source": "a calculated one from the Alexandria database", "space_group": "Pm-3n", "cell": {"a": 4.496}, "sites": [["Cr", "6c", 0.25, 0, 0.5], ["Fe", "2a", 0, 0, 0]]}}, "values": {"formation_energy_eV_per_atom": 0.302, "energy_above_hull_meV_per_atom": 302, "cohesive_energy_eV_per_atom": 3.48, "band_gap_eV": 0.0, "states_at_fermi_level_per_eV_per_atom": 0.51, "unenhanced_sommerfeld_coefficient_mJ_per_K2_per_mol_of_atoms": 1.21, "density_g_per_cm3": 7.29, "volume_Å3_per_atom": 12.07, "magnetic_order": "ferrimagnetic", "kind_of_order_is_decided_in_this_method": false, "net_moment_μB_per_formula_unit": 1.96, "dimensions_of_bonding": 3, "is_polar": false, "nearest_neighbours_Å": {"Cr–Cr": 2.29, "Cr–Fe": 2.56}, "neighbours": {"Cr": "10 Cr (2 at 2.29 and 8 at 2.81 Å) and 4 Fe at 2.56 Å", "Fe": "12 Cr at 2.56 Å [icosahedron]"}, "shortest_distances_of_other_pairs_Å": {"Fe–Fe": 3.97}, "lowest_mixture_of_other_formulas": [{"formula": "Cr", "share_of_atoms": 0.75}, {"formula": "Fe", "share_of_atoms": 0.25}], "energy_above_that_mixture_meV_per_atom": 302}, "notes_on_the_results": {"notes": ["Another structure of this formula, one from Alexandria in space group Cmmm, lies 127 meV per atom below the crystal. That structure has a formation energy of 0.175 eV per atom and 12.9 Å³ per atom, and is listed with 4 atoms in its primitive cell. On its own mesh of k-points, that structure's gap is zero in r²SCAN.", "The magnetic order is undecided, since the lowest states are too close to rank with confidence.", "In its magnetic order, a distortion shifts atoms by up to 0.07 Å, which is averaged out in the structure that is given."]}, "run_times": {"relaxation_and_ground_state": ["The learned potential PET-OMat, first guess at the structure, which DFT may not use (8 atoms): 9 s on 4 vCPUs (AMD EPYC).", "r²SCAN single point, 33 runs (8 atoms): from 6 s (5×5×5 k-mesh, spin-polarised) to 66 s (500 k-points, spin-polarised, light settings) on 4 vCPUs (Intel Xeon), summing to 14 min.", "r²SCAN single point, 7 runs (spin-polarised): from 14 s (16 atoms, 6×6×6 k-mesh, light settings) to 31 s (8 atoms, 864 k-points) on 16 vCPUs (Intel Xeon), summing to 2.6 min.", "r²SCAN relaxation (8 atoms, 500 k-points, spin-polarised, 6 steps): 18 s on 4 vCPUs (Intel Xeon).", "r²SCAN relaxation, 4 runs (8 atoms, 500 k-points, spin-polarised): from 8 s (6 steps) to 52 s (10 steps) on 16 vCPUs (Intel Xeon), summing to 2.1 min.", "r²SCAN single point (8 atoms, 5×5×5 k-mesh, spin-polarised): 70 s on 4 vCPUs (Intel Xeon).", "r²SCAN single point with band energies (8 atoms, 1,024 k-points, bands at 226 k-points, spin-polarised): 49 s on 16 vCPUs (Intel Xeon).", "Together these used 2.5 vCPU-hours."]}}